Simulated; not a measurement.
{"formula": "Ba2La2NiTe2O12", "space_group": "R-3", "property": "orbital make-up of the electronic states", "method": {"name": "r²SCAN+U (U = 2.4 eV on Ni), with Löwdin's projections of the states", "program": "our DFT code", "known_error": "In our tests on eleven compounds of Cr to Ni, VASP's U, which acts on other orbitals than our DFT code's, gave the d states 1 to 9 points more of the valence edge, in one made the lowest empty state another band's, and moved the d states' centre up by up to 0.4 eV and the anion's p down by up to 0.6 in the five where those were compared, while another choice of orbitals often changes a share by 10 to 60% of itself."}, "notes": ["Our DFT code projects the states on free atoms' orbitals, made orthogonal by Löwdin's method, and our own script averages over energy, so counts and shares are approximate.", "A shell's centre is the mean energy of the middle 80% of its filled states, over all its element's atoms, and its marks are the means around their 10% and 90% points. Its count includes its share of the bonds, so a formally empty shell has one too.", "What a shell has below the lowest energy that is counted, as in the 2s bands of N, O and F, is left out, so its count can be short.", "Energies are from the valence-band top, and states are counted down to −12 eV, or −17 for Ba 5p and Te 5s. A shell may have gaps between its marks, so its centre is a mean and needn't be a level. Weight in a distant band can pull a mark far out, and the centre too.", "The U lowers the filled states of the shell that it acts on and raises the empty ones, so these figures depend on its size.", "The shares of the highest filled and the lowest empty state are means over any states that are degenerate with them. Those within 0.3 eV can differ, since a flatter band nearby can outweigh that state.", "The rest of the states lies in shells that aren't named, such as most elements' outer s, or in no orbital, as between the atoms. Most metals' empty p shells aren't projected on, so their neighbours' counts and shares take in part of that weight.", "The empty d shell of Ba is projected on for the shares, and not for the counts.", "The d shells of Ba and La are wide enough to take in part of the neighbours' states, so their weight in the filled states can be too high.", "The f shell of La is empty in the free atom, so its count is mixed in from other states, and its weight in the filled states depends much on the projection.", "r²SCAN puts the empty f levels of La too low, so their share of the lowest empty states can be too high.", "These states are calculated without spin–orbit coupling, which would split Ba 5p and Te 5p.", "The remaining notes are on the crystal's structure and ground state.", "In our tests on oxides of divalent Mn or Ni, the gap in r²SCAN with a U was mostly too narrow, by up to 1.8 eV.", "r²SCAN+U can choose the wrong magnetic order, or give one to a crystal that really has none."], "structure": {"cell": {"a": 5.701, "c": 27.694}, "sites": [["Ba", "6c", 0, 0, 0.1361], ["La", "6c", 0, 0, 0.2896], ["Ni", "3a", 0, 0, 0], ["Te", "6c", 0, 0, 0.4147], ["O", "18f", -0.0033, 0.4608, 0.8846], ["O", "18f", 0.0271, 0.5727, 0.296]], "relaxed_in": "r²SCAN+U (U = 2.4 eV on Ni)", "starting_structure": "a calculated one from the Open Quantum Materials Database"}, "values": {"filled_shells": {"Ba 5p": {"electrons_per_atom": 5.9, "centre_eV": -10.34, "lower_mark_eV": -10.7, "upper_mark_eV": -9.0}, "La 5d": {"electrons_per_atom": 1.1, "centre_eV": -2.32, "lower_mark_eV": -4.9, "upper_mark_eV": -0.7}, "La 4f": {"electrons_per_atom": 0.2, "centre_eV": -1.38, "lower_mark_eV": -4.1, "upper_mark_eV": -0.3}, "Ni 3d": {"electrons_per_atom": 8.2, "centre_eV": -2.44, "lower_mark_eV": -4.7, "upper_mark_eV": -0.5}, "Te 5s": {"electrons_per_atom": 0.7, "centre_eV": -8.78, "lower_mark_eV": -10.4, "upper_mark_eV": -7.4}, "Te 5p": {"electrons_per_atom": 1.2, "centre_eV": -4.87, "lower_mark_eV": -5.6, "upper_mark_eV": -3.0}, "O 2p": {"electrons_per_atom": 5.0, "centre_eV": -1.86, "lower_mark_eV": -5.1, "upper_mark_eV": -0.3}}, "shares_within_0.3_eV_of_the_valence_band_top_percent": {"O 2p": 86, "Ni 3d": 8, "La 5d": 1, "Ba 5d": 1, "La 4f": 1, "the rest": 2}, "shares_within_0.3_eV_of_the_conduction_band_bottom_percent": {"Ni 3d": 53, "O 2p": 19, "Te 5s": 13, "Ba 5d": 2, "La 4f": 2, "Te 5p": 1, "the rest": 10}, "shares_of_the_highest_filled_state_percent": {"O 2p": 81, "Ni 3d": 14, "La 4f": 1, "Ba 5d": 1, "the rest": 3}, "shares_of_the_lowest_empty_state_percent": {"O 2p": 32, "Te 5s": 25, "La 4f": 4, "Ba 5d": 1, "Te 5p": 1, "the rest": 38}}, "ground_state": {"method": "r²SCAN+U", "program": "our DFT code", "energy_above_hull_meV_per_atom": 0, "magnetic_order": "antiferromagnetic"}, "notes_on_the_results": {"notes": ["The highest energy at which Ba 5p holds most of the states is −9.94 eV, and the next band begins 0.65 eV above that."]}, "run_times": {"this_property": ["Our DFT code, r²SCAN+U single point with density of states, 2 runs (38 atoms, 45 k-points, 360-point k-mesh for the density of states, spin-polarised): 6.7 to 9.6 min each on 16 vCPUs (AMD EPYC).", "Of these, the runs added for the analysis of the shells used 2.6 vCPU-hours.", "Of these, the runs added for the analysis of the band edges used 1.8 vCPU-hours."]}}